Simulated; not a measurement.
{"series": "Ru(Me-amd)2(CO)2* → Ru(CH3NC(CH3)NCH2)(Me-amd)(CO)2* + H* (Me-amd is N,N'-dimethylacetamidinate, C4H9N2) on Ru(0001)", "what_changes": "the layer that covers the face", "about": "These values are gathered from the members' own records, and the series may have further members that aren't given here. A pair of members is compared in the methods that have both. The methods disagree on it if two put it in opposite orders, each by more than any stated margin, and it's otherwise too close to tell if one is within that margin. Signs are counted likewise. A percentage is null where the mean size is within the margin. Agreement between methods doesn't show that they're right.", "quantities": [{"quantity": "the top above the free molecule, in eV", "methods_and_checks": ["Plane-wave PAW DFT. rev-vdW-DF2 made the structures and vibrations, from starts that learned potentials proposed, and r²SCAN+rVV10, optB88-vdW and RPBE are single points on those structures. optB88-vdW is close kin to rev-vdW-DF2, so their agreement shows little. RPBE has no dispersion, so it binds large fragments too weakly, to the slab and to each other. A star marks what is adsorbed. Energies are electronic, with no zero-point energy unless they say so. PET-MAD ran with D3 dispersion. A covered cell keeps its whole layer, and no barrier to getting through that is counted. Against 15 barriers of small molecules on Ru, Rh, Ir and NiAl, derived from measurements (three are those of functionals that match molecular beams, one of them RPBE), the mean absolute error was 0.41 eV (46% of the mean size) in rev-vdW-DF2, 0.50 (55%) in r²SCAN+rVV10, 0.35 (39%) in optB88-vdW and 0.16 (18%) in RPBE. On average rev-vdW-DF2 put the 7 from the gas 0.56 eV (77%) too low, the 5 splittings on the surface 0.29 eV (31%) too low and the 3 recombinations 0.28 eV (22%) too high. In rev-vdW-DF2, 29 differences between them of over 0.2 eV (0.87 on average) were 58% off, and 86% had the right sign. So rev-vdW-DF2 missed our pass mark (0.2 eV and 25%, with differences under 50% off and 85% right in sign). RPBE met it. Trends between faces are barely tested. No measured case had a halogen, a precursor or a large ligand, or was on Mo or a silicide. That check is of clean faces. Among spectators only two values were checked, water's binding among O on Ru and CO's barrier to burning among O on Rh (with 0.44 of a layer, against the measured 0.5), and the mean absolute error was 0.18 eV (20% of the mean size) in rev-vdW-DF2, 0.33 (37%) in r²SCAN+rVV10, 0.18 (21%) in optB88-vdW and 0.27 (30%) in RPBE. These are too few for a pass."], "members": [{"member": "none", "rev-vdW-DF2": -4.31, "r²SCAN+rVV10": -5.08, "optB88-vdW": -4.12, "RPBE": -0.32}, {"member": "Me-amd*, 2 in the cell, or 1.3 a nm² (Me-amd is N,N'-dimethylacetamidinate, C4H9N2)", "note": "Its own record lists doubts.", "rev-vdW-DF2": -3.83, "r²SCAN+rVV10": -4.51, "optB88-vdW": -3.88, "RPBE": 0.43}, {"member": "Me-amd*, 3 in the cell, or 1.9 a nm² (Me-amd is N,N'-dimethylacetamidinate, C4H9N2)", "note": "Its own record lists doubts.", "rev-vdW-DF2": -3.03, "r²SCAN+rVV10": -3.78, "optB88-vdW": -3.09, "RPBE": 2.27}, {"member": "NH*, 6 in the cell, or 3.8 a nm²", "note": "Its own record lists doubts.", "rev-vdW-DF2": -3.23, "r²SCAN+rVV10": -3.94, "optB88-vdW": -3.05, "RPBE": 1.04}, {"member": "C2H5*, 7 in the cell, or 4.4 a nm²", "note": "Its own record lists doubts. ", "rev-vdW-DF2": -1.43, "r²SCAN+rVV10": -2.02, "optB88-vdW": -1.58, "RPBE": 3.21}, {"member": "CH3*, 8 in the cell, or 5.0 a nm²", "note": "Its own record lists doubts.", "rev-vdW-DF2": -1.55, "r²SCAN+rVV10": -2.02, "optB88-vdW": -1.76, "RPBE": 2.24}, {"member": "H*, 8 in the cell, or 5.0 a nm²", "note": "Its own record lists doubts.", "rev-vdW-DF2": -4.1, "r²SCAN+rVV10": -4.85, "optB88-vdW": -3.91, "RPBE": -0.03}, {"member": "O*, 8 in the cell, or 5.0 a nm²", "rev-vdW-DF2": -3.37, "r²SCAN+rVV10": -4.06, "optB88-vdW": -3.2, "RPBE": 0.94}, {"member": "CO*, 9 in the cell, or 5.7 a nm²", "note": "Its own record lists doubts.", "rev-vdW-DF2": -4.03, "r²SCAN+rVV10": -4.62, "optB88-vdW": -3.63, "RPBE": 1.89}, {"member": "NH*, 9 in the cell, or 5.7 a nm²", "note": "Its own record lists doubts.", "rev-vdW-DF2": -2.93, "r²SCAN+rVV10": -3.66, "optB88-vdW": -2.75, "RPBE": 1.47}, {"member": "O*, 12 in the cell, or 7.5 a nm²", "note": "Its own record lists doubts.", "rev-vdW-DF2": -3.05, "r²SCAN+rVV10": -3.8, "optB88-vdW": -2.91, "RPBE": 1.42}, {"member": "H*, 16 in the cell, or 10.1 a nm²", "note": "Its own record lists doubts.", "rev-vdW-DF2": -3.03, "r²SCAN+rVV10": -3.72, "optB88-vdW": -2.85, "RPBE": 1.15}, {"member": "Si*, 20 in the cell, or 12.6 a nm²", "note": "Its own record lists doubts. ", "rev-vdW-DF2": -0.36, "r²SCAN+rVV10": -0.54, "optB88-vdW": -0.53, "RPBE": 0.83}, {"member": "Al*, 21 in the cell, or 13.2 a nm²", "note": "Its own record lists doubts. ", "rev-vdW-DF2": 0.25, "r²SCAN+rVV10": -0.43, "optB88-vdW": 0.15, "RPBE": 2.78}, {"member": "Zn*, 25 in the cell, or 15.7 a nm²", "note": "Its own record lists doubts.", "rev-vdW-DF2": 0.71, "r²SCAN+rVV10": 0.51, "optB88-vdW": 0.56, "RPBE": 1.79}, {"member": "B*, 38 in the cell, or 23.9 a nm²", "note": "Its own record lists doubts.", "rev-vdW-DF2": -2.11, "r²SCAN+rVV10": -2.3, "optB88-vdW": -2.03, "RPBE": 0.39}], "agreement": {"margin": 0.05, "all methods but RPBE": {"on_each_member's_sign": {"agree": 15, "disagree": 1}, "on_each_pair's_order": {"agree": 113, "disagree": 1, "too_close_to_tell": 6}}, "all methods": {"on_each_member's_sign": {"agree": 2, "disagree": 13, "too_close_to_tell": 1}, "on_each_pair's_order": {"agree": 82, "disagree": 32, "too_close_to_tell": 6}}, "r²SCAN+rVV10 against rev-vdW-DF2": {"on_each_member's_sign": {"agree": 15, "disagree": 1}, "on_each_pair's_order": {"agree": 116, "disagree": 0, "too_close_to_tell": 4}, "mean_difference": -0.589, "mean_absolute_difference_as_percent_of_the_mean_size": 22.8, "mean_absolute_difference_in_changes_between_members_as_percent_of_their_mean_size": 12.4}, "optB88-vdW against rev-vdW-DF2": {"on_each_member's_sign": {"agree": 16, "disagree": 0}, "on_each_pair's_order": {"agree": 114, "disagree": 1, "too_close_to_tell": 5}, "mean_difference": 0.0512, "mean_absolute_difference_as_percent_of_the_mean_size": 6.3, "mean_absolute_difference_in_changes_between_members_as_percent_of_their_mean_size": 11.5}, "RPBE against rev-vdW-DF2": {"on_each_member's_sign": {"agree": 3, "disagree": 12, "too_close_to_tell": 1}, "on_each_pair's_order": {"agree": 85, "disagree": 29, "too_close_to_tell": 6}, "mean_difference": 3.81, "mean_absolute_difference_as_percent_of_the_mean_size": 147.4, "mean_absolute_difference_in_changes_between_members_as_percent_of_their_mean_size": 81.7}}}]}